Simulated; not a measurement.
{"formula": "ScZr2ZnN", "space_group": "P4/mmm", "property": "plasma frequency and Fermi velocity", "method": {"name": "r²SCAN", "program": "The DFT code and BoltzTraP2 26.3.1", "known_error": "In our tests on 28 metals, its plasma frequencies missed the measured ones by 13% in the median and were mostly too high, most of all in the magnets Fe and FeSn, at 1.7 and 2.6 times the measured."}, "notes": ["BoltzTraP2 interpolated the bands from 231 irreducible k-points. The sums over the Fermi surface are at 300 K, without spin–orbit coupling. The plasma frequency is Drude's, unscreened. All electrons are taken to have one mean free path λ, which isn't calculated. Correlations that make electrons heavier are left out."], "values": {"plasma_frequency_eV": 3.82, "rms_fermi_velocity_1e5_m_per_s": 4.67, "resistivity_times_mean_free_path_1e-16_ohm_m2": 16.1, "lowest_plasma_frequency_eV": 3.8, "highest_plasma_frequency_eV": 3.84, "resistivity_times_mean_free_path_along_best_axis_1e-16_ohm_m2": 15.3, "resistivity_times_mean_free_path_along_worst_axis_1e-16_ohm_m2": 16.5}, "structure": {"cell": {"a": 4.439, "c": 4.355}, "sites": [["Sc", "1a", 0, 0, 0], ["Zr", "2e", 0, 0.5, 0.5], ["Zn", "1c", 0.5, 0.5, 0], ["N", "1b", 0, 0, 0.5]], "relaxed_in": "r²SCAN", "starting_structure": "a calculated one from the Alexandria database"}, "ground_state": {"method": "r²SCAN", "program": "dft", "energy_above_hull_meV_per_atom": 63, "magnetic_order": "none"}, "notes_on_the_results": {"notes": ["The plasma frequency is 3.80 eV in the ab plane and 3.84 along c, with a root mean square of 3.82. On their own k-mesh, these sums have 0.44 states per eV and atom at the Fermi level.", "The resistivity times λ is 16.5 × 10⁻¹⁶ Ω m² in the ab plane and 15.3 along c, with a harmonic mean of 16.1."]}, "run_times": {"this_property": ["r²SCAN single point with band energies, 3 runs (5 atoms, 500 k-points): from 9 s (bands at 100 k-points) to 11 s (bands at 320 k-points) on 4 vCPUs (AMD EPYC), summing to 31 s.", "BoltzTraP2, band interpolation and Boltzmann transport, 2 runs (5 atoms): 4 s (4 bands, 100 irreducible k-points) and 5 s (3 bands, 231 irreducible k-points) on 4 vCPUs (AMD EPYC).", "Together these used 2.7 vCPU-minutes."]}}